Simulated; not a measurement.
{"material": "amorphous P₀.₇Mg₀.₃O₂.₀₅ on Si", "family": "amorphous insulators on silicon, germanium and other cubic channels", "design": {"channel": "Si", "host": "P", "guest": "Mg", "share": 0.3, "nitrogen": 0}, "what": "one periodic stack of amorphous P₀.₇Mg₀.₃O₂.₀₅ and Si(001), with two interfaces", "formula": "Mg12O98P28Si88", "method": "A stack is periodic, with two abrupt interfaces on Si(001), and has no native oxide, interlayer, hydrogen or fixed charge. The insulator has just enough extra anions to take the electrons of the faces' cut bonds. The insulator was melted and quenched between the faces by the learned potential PET-MAD, with every mass set to 25 u, under restraints that keep the channel whole, its back bonds free of anions, the anions apart and the film unpolarised. Then r²SCAN relaxed it for up to about eight steps at one k-point, with the channel's inner planes held, and lined up the two sides by the potentials at their atoms. The insulator's edges are medians over 6 cells of the glass alone, which PET-MAD quenched and r²SCAN relaxed. They are from PBE0 with 1/ε∞ of exact exchange, in one snapshot of PET-MAD's zero-point and 300 K vibrations. The channel's edges are HSE06's at r²SCAN's lattice, with the valence edge raised as spin–orbit coupling raises r²SCAN's. The code is our DFT code, but for the channel's lattice and spin–orbit shift and the glass's ε∞, which are VASP's.", "check_against_measurements": {"summary": "This method failed its check, against internal photoemission from one group on 12 channels and photoemission from seven groups on silicon. Between channels, a change in the insulator's conduction edge over the channel's valence edge was 0.68 eV off (root mean square), where 0.5 was allowed and predicting no change gives 0.70. A change of insulator was 0.69 eV off for electrons, against 0.64, and 0.87 for holes, against 0.92. Without silica, both were about twice as far off as predicting no change. Against internal photoemission, the conduction edges of insulators other than silica lay 0.5 eV too low on silicon, on average, and 0.5 eV too high on germanium. Barriers for holes were 0.7 eV too high on average, and Al₂O₃'s and HfO₂'s on silicon 0.9 to 2.3 eV too high. Nine of the alloy channels weren't compared, SiGe among them. The channel's gap, which the barrier for electrons subtracts, is unchecked, as are the density, the permittivity and the bonds.", "properties": {}}, "caveats": ["The potential feels no long-range field, and it sets where the ions near the interface end up, and so the interface's dipole. Melting eight pairs again in r²SCAN moved their mean barriers by up to 0.7 eV, and the standard errors leave that out.", "A stack has a gap if r²SCAN gives it over 0.3 eV at its one k-point. The others are averaged in, and the mean is unsound if they are the majority.", "By our own rule, a cell is partly crystallised if its cations' strongest Bragg peak is over half a perfect crystal's. Glassy ones have 0.15 to 0.4 of it, and some lie between.", "The hybrid's gaps of these glasses can miss those of real films by about 2 eV either way. Silica's is 9.9 eV against a measured 8.9 (Afanas'ev and Stesmans, 2000)."], "this_stack": {"electron_barrier_ev": null, "hole_barrier_ev": null, "r2scan_gap_at_one_k_point_ev": 0.098}, "mean_of_all_stacks": {"electron_barrier_ev": null, "hole_barrier_ev": null, "percent_with_a_gap": 30.0}, "partly_crystallised": false, "strongest_bragg_peak_of_the_cations": 0.249, "mean_atom_of_the_channel_faces": {"bonds_to_insulator_anions": 2.062, "bonds_to_insulator_cations": 0.062, "bonds_along_the_face": 0.0, "share_with_under_four_bonds": 0.0}, "largest_force_left_ev_angstrom": 0.095, "quench_ps": 14.1, "structure_from_learned_potential": {"lattice_angstrom": [[10.88, 0.0, 0.0], [0.0, 10.88, 0.0], [0.0, 0.0, 33.961]], "sites_fractional": [["Si", 0.9951, 0.0271, 0.4012], ["Si", 0.1227, 0.2825, 0.4251], ["Si", 0.0406, 0.5029, 0.3986], ["Si", 0.2285, 0.7248, 0.4005], ["Si", 0.5019, 0.0263, 0.3982], ["Si", 0.722, 0.2228, 0.3999], ["Si", 0.5197, 0.5179, 0.4023], ["Si", 0.7187, 0.7305, 0.4016], ["Si", 0.147, 0.3543, 0.3583], ["Si", 0.3595, 0.1395, 0.3604], ["Si", 0.1219, 0.8819, 0.3649], ["Si", 0.3752, 0.6216, 0.3617], ["Si", 0.6217, 0.3733, 0.3618], ["Si", 0.8629, 0.1236, 0.3576], ["Si", 0.6146, 0.8751, 0.3607], ["Si", 0.8767, 0.6198, 0.3657], ["Si", 0.998, 0.2488, 0.3204], ["Si", 0.2492, 1.0, 0.3218], ["Si", 0.9979, 0.7512, 0.3235], ["Si", 0.2546, 0.4973, 0.3202], ["Si", 0.4961, 0.2502, 0.3209], ["Si", 0.7442, 0.9936, 0.3194], ["Si", 0.4956, 0.7482, 0.3204], ["Si", 0.7514, 0.4987, 0.3224], ["Si", 0.125, 0.125, 0.2803], ["Si", 0.375, 0.375, 0.2803], ["Si", 0.125, 0.625, 0.2803], ["Si", 0.375, 0.875, 0.2803], ["Si", 0.625, 0.125, 0.2803], ["Si", 0.875, 0.375, 0.2803], ["Si", 0.625, 0.625, 0.2803], ["Si", 0.875, 0.875, 0.2803], ["Si", 0.0, 0.0, 0.2403], ["Si", 0.25, 0.25, 0.2403], ["Si", 0.0, 0.5, 0.2403], ["Si", 0.25, 0.75, 0.2403], ["Si", 0.5, 0.0, 0.2403], ["Si", 0.75, 0.25, 0.2403], ["Si", 0.5, 0.5, 0.2403], ["Si", 0.75, 0.75, 0.2403], ["Si", 0.125, 0.375, 0.2002], ["Si", 0.375, 0.125, 0.2002], ["Si", 0.125, 0.875, 0.2002], ["Si", 0.375, 0.625, 0.2002], ["Si", 0.625, 0.375, 0.2002], ["Si", 0.875, 0.125, 0.2002], ["Si", 0.625, 0.875, 0.2002], ["Si", 0.875, 0.625, 0.2002], ["Si", 0.0, 0.25, 0.1602], ["Si", 0.25, 0.0, 0.1602], ["Si", 0.0, 0.75, 0.1602], ["Si", 0.25, 0.5, 0.1602], ["Si", 0.5, 0.25, 0.1602], ["Si", 0.75, 0.0, 0.1602], ["Si", 0.5, 0.75, 0.1602], ["Si", 0.75, 0.5, 0.1602], ["Si", 0.125, 0.125, 0.1201], ["Si", 0.375, 0.375, 0.1201], ["Si", 0.125, 0.625, 0.1201], ["Si", 0.375, 0.875, 0.1201], ["Si", 0.625, 0.125, 0.1201], ["Si", 0.875, 0.375, 0.1201], ["Si", 0.625, 0.625, 0.1201], ["Si", 0.875, 0.875, 0.1201], ["Si", 0.0071, 0.9997, 0.0807], ["Si", 0.2543, 0.2414, 0.0817], ["Si", 0.9917, 0.5129, 0.0815], ["Si", 0.2502, 0.7464, 0.0782], ["Si", 0.4911, 0.0136, 0.079], ["Si", 0.7554, 0.2509, 0.0795], ["Si", 0.5095, 0.4951, 0.077], ["Si", 0.7466, 0.7497, 0.0795], ["Si", 0.1254, 0.3808, 0.0506], ["Si", 0.3757, 0.1681, 0.0264], ["Si", 0.1335, 0.8857, 0.0387], ["Si", 0.3834, 0.6245, 0.0373], ["Si", 0.642, 0.3695, 0.0345], ["Si", 0.8931, 0.1319, 0.0409], ["Si", 0.6162, 0.8797, 0.0426], ["Si", 0.8763, 0.6354, 0.0369], ["Si", 0.0037, 0.2872, 0.0038], ["Si", 0.2661, 0.9961, 0.9935], ["Si", 0.9706, 0.8012, 0.0001], ["Si", 0.2843, 0.4492, 0.0121], ["Si", 0.5753, 0.2069, 0.9879], ["Si", 0.7595, 0.9988, 0.0092], ["Si", 0.4761, 0.7837, 0.9977], ["Si", 0.7883, 0.4844, 0.9945], ["O", 0.1502, 0.0503, 0.8687], ["O", 0.7257, 0.4484, 0.7442], ["O", 0.132, 0.728, 0.587], ["O", 0.3139, 0.8959, 0.8576], ["O", 0.7435, 0.0043, 0.4796], ["O", 0.2793, 0.1224, 0.5347], ["O", 0.1893, 0.5117, 0.7848], ["Mg", 0.5228, 0.7956, 0.5509], ["O", 0.8272, 0.6689, 0.6946], ["O", 0.8018, 0.3856, 0.6615], ["O", 0.2188, 0.4736, 0.9676], ["P", 0.9746, 0.916, 0.714], ["Mg", 0.0938, 0.6419, 0.6893], ["O", 0.5499, 0.576, 0.7708], ["O", 0.6768, 0.4608, 0.57], ["O", 0.9282, 0.9485, 0.437], ["Mg", 0.0739, 0.1051, 0.9178], ["O", 0.2333, 0.2759, 0.454], ["O", 0.6354, 0.6561, 0.893], ["P", 0.7546, 0.2646, 0.6497], ["O", 0.3686, 0.4055, 0.5104], ["P", 0.7542, 0.78, 0.7053], ["P", 0.4769, 0.3951, 0.4838], ["O", 0.1707, 0.9306, 0.556], ["O", 0.1228, 0.8252, 0.8914], ["O", 0.0157, 0.0358, 0.6913], ["P", 0.6133, 0.3174, 0.8273], ["O", 0.6202, 0.624, 0.4151], ["Mg", 0.5459, 0.7535, 0.7735], ["P", 0.57, 0.878, 0.6441], ["O", 0.0285, 0.4765, 0.7116], ["O", 0.3016, 0.7749, 0.4415], ["O", 0.8987, 0.4612, 0.8719], ["O", 0.5671, 0.0051, 0.6646], ["O", 0.9064, 0.6766, 0.58], ["O", 0.0764, 0.338, 0.527], ["P", 0.1769, 0.3719, 0.9389], ["P", 0.5222, 0.6535, 0.9176], ["Mg", 0.8606, 0.6847, 0.5251], ["P", 0.3027, 0.8236, 0.6612], ["Mg", 0.8016, 0.5918, 0.9007], ["O", 0.016, 0.9178, 0.6127], ["O", 0.0771, 0.2003, 0.6415], ["O", 0.55, 0.3407, 0.782], ["O", 0.6128, 0.118, 0.4123], ["Mg", 0.3256, 0.2035, 0.7471], ["O", 0.4722, 0.7961, 0.4922], ["P", 0.1622, 0.3849, 0.7991], ["P", 0.0753, 0.3506, 0.7254], ["O", 0.0725, 0.5154, 0.5727], ["Mg", 0.4572, 0.3578, 0.9102], ["O", 0.8493, 0.1562, 0.6574], ["O", 0.686, 0.4505, 0.8186], ["O", 0.755, 0.8011, 0.4432], ["O", 0.6855, 0.6664, 0.532], ["O", 0.2514, 0.7963, 0.7551], ["P", 0.0057, 0.3783, 0.877], ["P", 0.1295, 0.8717, 0.5959], ["Mg", 0.1807, 0.6872, 0.7938], ["O", 0.6383, 0.2219, 0.671], ["O", 0.2612, 0.2908, 0.7962], ["O", 0.5162, 0.3423, 0.8574], ["O", 0.8552, 0.8958, 0.9906], ["O", 0.4426, 0.165, 0.7022], ["O", 0.4926, 0.6079, 0.5624], ["P", 0.2945, 0.9877, 0.5366], ["O", 0.0957, 0.2739, 0.9621], ["P", 0.6288, 0.4647, 0.7753], ["O", 0.4578, 0.1734, 0.6251], ["O", 0.0994, 0.3901, 0.8407], ["O", 0.0249, 0.5986, 0.6394], ["P", 0.6028, 0.5588, 0.5417], ["O", 0.9932, 0.2476, 0.8887], ["P", 0.5063, 0.1473, 0.6641], ["O", 0.0243, 0.3985, 0.4336], ["O", 0.1876, 0.0353, 0.9569], ["P", 0.996, 0.4373, 0.5413], ["P", 0.3852, 0.7659, 0.8521], ["Mg", 0.2394, 0.2799, 0.5096], ["O", 0.2912, 0.9215, 0.6933], ["O", 0.4018, 0.9302, 0.5565], ["O", 0.8962, 0.3784, 0.9888], ["O", 0.9997, 0.7203, 0.7848], ["O", 0.4217, 0.7409, 0.8963], ["O", 0.7296, 0.2632, 0.5313], ["P", 0.9908, 0.1643, 0.6716], ["P", 0.9894, 0.8295, 0.9142], ["O", 0.6995, 0.7853, 0.745], ["O", 0.9558, 0.9621, 0.9167], ["O", 0.7588, 0.5418, 0.9534], ["O", 0.5305, 0.2705, 0.478], ["O", 0.928, 0.5201, 0.514], ["O", 0.8364, 0.9018, 0.6994], ["P", 0.1722, 0.9202, 0.8598], ["O", 0.443, 0.8101, 0.6504], ["O", 0.6939, 0.2108, 0.8285], ["O", 0.6738, 0.0916, 0.9825], ["O", 0.3622, 0.3209, 0.0084], ["O", 0.284, 0.9346, 0.4922], ["O", 0.2025, 0.3122, 0.7157], ["O", 0.0613, 0.1455, 0.4212], ["O", 0.1305, 0.6178, 0.4141], ["O", 0.6569, 0.7983, 0.6705], ["O", 0.0479, 0.3381, 0.7709], ["P", 0.3272, 0.9051, 0.7421], ["O", 0.1176, 0.8771, 0.8195], ["O", 0.2908, 0.0291, 0.7575], ["O", 0.3752, 0.89, 0.9864], ["O", 0.7805, 0.2625, 0.4403], ["O", 0.539, 0.7287, 0.9572], ["O", 0.0881, 0.4454, 0.9112], ["O", 0.6031, 0.8685, 0.6021], ["O", 0.4942, 0.7899, 0.8269], ["Mg", 0.6883, 0.1794, 0.4804], ["O", 0.443, 0.9571, 0.4391], ["P", 0.9666, 0.8456, 0.8011], ["P", 0.7554, 0.3399, 0.5655], ["Mg", 0.8393, 0.4955, 0.7053], ["O", 0.292, 0.675, 0.8386], ["O", 0.026, 0.7716, 0.9554], ["O", 0.2483, 0.8879, 0.6234], ["P", 0.3827, 0.8612, 0.4667], ["O", 0.4577, 0.4646, 0.4437], ["O", 0.9762, 0.2537, 0.7085], ["O", 0.4627, 0.5323, 0.9259], ["O", 0.9765, 0.9463, 0.758], ["O", 0.9061, 0.7408, 0.8939], ["O", 0.2545, 0.6995, 0.6692], ["O", 0.726, 0.262, 0.6041], ["O", 0.5842, 0.4822, 0.5034], ["O", 0.8928, 0.8363, 0.4998], ["O", 0.539, 0.2565, 0.9466], ["P", 0.8281, 0.903, 0.4669], ["O", 0.048, 0.8099, 0.7012], ["P", 0.0234, 0.6314, 0.5972], ["O", 0.8928, 0.3762, 0.5713], ["O", 0.4622, 0.8751, 0.7411], ["O", 0.2776, 0.3098, 0.9174]]}, "structure_after_r2scan": {"lattice_angstrom": [[10.88, 0.0, 0.0], [0.0, 10.88, 0.0], [0.0, 0.0, 33.961]], "sites_fractional": [["Si", 0.9961, 0.031, 0.4], ["Si", 0.123, 0.2873, 0.4227], ["Si", 0.0355, 0.5112, 0.3987], ["Si", 0.2259, 0.7288, 0.3995], ["Si", 0.5086, 0.0253, 0.397], ["Si", 0.7233, 0.2268, 0.3989], ["Si", 0.519, 0.521, 0.401], ["Si", 0.718, 0.7317, 0.4006], ["Si", 0.1338, 0.3677, 0.3575], ["Si", 0.3622, 0.1371, 0.3618], ["Si", 0.1218, 0.8857, 0.3643], ["Si", 0.3724, 0.6236, 0.3615], ["Si", 0.6201, 0.375, 0.3614], ["Si", 0.8624, 0.1258, 0.3571], ["Si", 0.6167, 0.8751, 0.3598], ["Si", 0.8747, 0.6227, 0.3652], ["Si", 0.9973, 0.2495, 0.3197], ["Si", 0.2516, 0.0017, 0.3218], ["Si", 0.9984, 0.7523, 0.3233], ["Si", 0.2541, 0.4982, 0.3197], ["Si", 0.4952, 0.2493, 0.321], ["Si", 0.7453, 0.9947, 0.319], ["Si", 0.4954, 0.7483, 0.3202], ["Si", 0.7512, 0.4992, 0.3221], ["Si", 0.125, 0.125, 0.2803], ["Si", 0.375, 0.375, 0.2803], ["Si", 0.125, 0.625, 0.2803], ["Si", 0.375, 0.875, 0.2803], ["Si", 0.625, 0.125, 0.2803], ["Si", 0.875, 0.375, 0.2803], ["Si", 0.625, 0.625, 0.2803], ["Si", 0.875, 0.875, 0.2803], ["Si", 0.0, 0.0, 0.2403], ["Si", 0.25, 0.25, 0.2403], ["Si", 0.0, 0.5, 0.2403], ["Si", 0.25, 0.75, 0.2403], ["Si", 0.5, 0.0, 0.2403], ["Si", 0.75, 0.25, 0.2403], ["Si", 0.5, 0.5, 0.2403], ["Si", 0.75, 0.75, 0.2403], ["Si", 0.125, 0.375, 0.2002], ["Si", 0.375, 0.125, 0.2002], ["Si", 0.125, 0.875, 0.2002], ["Si", 0.375, 0.625, 0.2002], ["Si", 0.625, 0.375, 0.2002], ["Si", 0.875, 0.125, 0.2002], ["Si", 0.625, 0.875, 0.2002], ["Si", 0.875, 0.625, 0.2002], ["Si", 0.0, 0.25, 0.1602], ["Si", 0.25, 0.0, 0.1602], ["Si", 0.0, 0.75, 0.1602], ["Si", 0.25, 0.5, 0.1602], ["Si", 0.5, 0.25, 0.1602], ["Si", 0.75, 0.0, 0.1602], ["Si", 0.5, 0.75, 0.1602], ["Si", 0.75, 0.5, 0.1602], ["Si", 0.125, 0.125, 0.1201], ["Si", 0.375, 0.375, 0.1201], ["Si", 0.125, 0.625, 0.1201], ["Si", 0.375, 0.875, 0.1201], ["Si", 0.625, 0.125, 0.1201], ["Si", 0.875, 0.375, 0.1201], ["Si", 0.625, 0.625, 0.1201], ["Si", 0.875, 0.875, 0.1201], ["Si", 0.0059, 0.0002, 0.0809], ["Si", 0.2553, 0.2412, 0.0815], ["Si", 0.9903, 0.5137, 0.0822], ["Si", 0.2486, 0.7469, 0.0784], ["Si", 0.4894, 0.0125, 0.079], ["Si", 0.7533, 0.2524, 0.0796], ["Si", 0.5071, 0.4948, 0.0767], ["Si", 0.745, 0.7508, 0.08], ["Si", 0.1214, 0.3789, 0.0514], ["Si", 0.372, 0.1699, 0.0242], ["Si", 0.1312, 0.8855, 0.0388], ["Si", 0.3778, 0.6226, 0.0369], ["Si", 0.6374, 0.368, 0.0342], ["Si", 0.8882, 0.1302, 0.0417], ["Si", 0.6127, 0.8774, 0.0424], ["Si", 0.8733, 0.635, 0.0376], ["Si", 0.9961, 0.286, 0.0057], ["Si", 0.2628, 0.9954, 0.9939], ["Si", 0.9659, 0.8008, 0.0019], ["Si", 0.2742, 0.4491, 0.0113], ["Si", 0.5687, 0.2062, 0.9881], ["Si", 0.7544, 0.9986, 0.0095], ["Si", 0.4704, 0.7821, 0.9984], ["Si", 0.7834, 0.4836, 0.9966], ["O", 0.1367, 0.0443, 0.8696], ["O", 0.6743, 0.4463, 0.7373], ["O", 0.1397, 0.7225, 0.5856], ["O", 0.3051, 0.8929, 0.8589], ["O", 0.746, 0.0046, 0.479], ["O", 0.2781, 0.1256, 0.5342], ["O", 0.1692, 0.5027, 0.7904], ["Mg", 0.5242, 0.7948, 0.5492], ["O", 0.8326, 0.6635, 0.699], ["O", 0.7845, 0.3795, 0.6621], ["O", 0.204, 0.4722, 0.9669], ["P", 0.9748, 0.9166, 0.715], ["Mg", 0.0738, 0.6399, 0.6895], ["O", 0.5171, 0.586, 0.7685], ["O", 0.6749, 0.4577, 0.5687], ["O", 0.9295, 0.9507, 0.4358], ["Mg", 0.0612, 0.0956, 0.9204], ["O", 0.2315, 0.2807, 0.4528], ["O", 0.6257, 0.6481, 0.8932], ["P", 0.7429, 0.2582, 0.6484], ["O", 0.3691, 0.4064, 0.5095], ["P", 0.7553, 0.7743, 0.7078], ["P", 0.4762, 0.3957, 0.4824], ["O", 0.1921, 0.9228, 0.5564], ["O", 0.1172, 0.8175, 0.8929], ["O", 0.0062, 0.0363, 0.6908], ["P", 0.5538, 0.3127, 0.8204], ["O", 0.6185, 0.627, 0.4151], ["Mg", 0.5384, 0.7627, 0.776], ["P", 0.566, 0.8616, 0.6474], ["O", 0.01, 0.4733, 0.7118], ["O", 0.3001, 0.7792, 0.4408], ["O", 0.8779, 0.4481, 0.8732], ["O", 0.5599, 0.989, 0.6678], ["O", 0.9119, 0.6877, 0.5766], ["O", 0.0754, 0.3367, 0.5278], ["P", 0.1636, 0.3666, 0.9397], ["P", 0.5149, 0.6487, 0.919], ["Mg", 0.8608, 0.6844, 0.5219], ["P", 0.305, 0.8059, 0.6636], ["Mg", 0.7923, 0.5863, 0.9032], ["O", 0.0425, 0.9174, 0.6147], ["O", 0.0686, 0.2021, 0.6413], ["O", 0.4872, 0.3518, 0.7756], ["O", 0.6166, 0.1189, 0.4127], ["Mg", 0.3183, 0.2068, 0.7477], ["O", 0.4706, 0.7917, 0.4915], ["P", 0.1406, 0.3733, 0.8016], ["P", 0.061, 0.3492, 0.7259], ["O", 0.0684, 0.5148, 0.5726], ["Mg", 0.442, 0.3536, 0.9112], ["O", 0.8413, 0.1532, 0.656], ["O", 0.6433, 0.4336, 0.8113], ["O", 0.7566, 0.8015, 0.4424], ["O", 0.6863, 0.6654, 0.5319], ["O", 0.2493, 0.7949, 0.7566], ["P", 0.9836, 0.3646, 0.8798], ["P", 0.1497, 0.8648, 0.5959], ["Mg", 0.1784, 0.6804, 0.795], ["O", 0.6273, 0.2084, 0.668], ["O", 0.2378, 0.2785, 0.7967], ["O", 0.4721, 0.3464, 0.8538], ["O", 0.8521, 0.8961, 0.991], ["O", 0.4356, 0.1575, 0.7025], ["O", 0.4925, 0.6074, 0.5616], ["P", 0.3064, 0.9932, 0.5349], ["O", 0.0867, 0.2678, 0.9635], ["P", 0.5819, 0.4654, 0.7698], ["O", 0.443, 0.1437, 0.6255], ["O", 0.0729, 0.365, 0.8417], ["O", 0.0173, 0.6052, 0.6377], ["P", 0.6018, 0.5582, 0.5406], ["O", 0.9695, 0.2351, 0.8924], ["P", 0.4956, 0.1297, 0.6645], ["O", 0.0244, 0.4039, 0.4332], ["O", 0.1817, 0.0273, 0.9566], ["P", 0.993, 0.4348, 0.5414], ["P", 0.3812, 0.7653, 0.8539], ["Mg", 0.2381, 0.2824, 0.508], ["O", 0.2889, 0.9111, 0.6931], ["O", 0.4211, 0.9449, 0.5528], ["O", 0.894, 0.3805, 0.9893], ["O", 0.9986, 0.7185, 0.7829], ["O", 0.4145, 0.7384, 0.8977], ["O", 0.7303, 0.26, 0.5298], ["P", 0.9818, 0.1637, 0.6709], ["P", 0.9821, 0.819, 0.9156], ["O", 0.6914, 0.778, 0.7459], ["O", 0.9459, 0.951, 0.9166], ["O", 0.7501, 0.5395, 0.9553], ["O", 0.5303, 0.2713, 0.4772], ["O", 0.9238, 0.5163, 0.5141], ["O", 0.8344, 0.8973, 0.7031], ["P", 0.1634, 0.9144, 0.862], ["O", 0.4482, 0.7839, 0.6593], ["O", 0.6136, 0.1937, 0.8163], ["O", 0.6701, 0.0928, 0.9828], ["O", 0.3519, 0.3211, 0.0051], ["O", 0.2915, 0.9406, 0.491], ["O", 0.1894, 0.315, 0.7165], ["O", 0.0607, 0.1491, 0.4208], ["O", 0.1272, 0.6243, 0.4148], ["O", 0.6668, 0.7887, 0.6705], ["O", 0.0287, 0.3342, 0.7707], ["P", 0.3196, 0.9061, 0.7428], ["O", 0.1108, 0.8681, 0.8211], ["O", 0.2748, 0.0306, 0.755], ["O", 0.3711, 0.8878, 0.9856], ["O", 0.7811, 0.2674, 0.4395], ["O", 0.5347, 0.725, 0.9577], ["O", 0.0697, 0.4345, 0.9115], ["O", 0.5876, 0.854, 0.6048], ["O", 0.4904, 0.7951, 0.8293], ["Mg", 0.6882, 0.1785, 0.4775], ["O", 0.452, 0.9548, 0.4385], ["P", 0.9659, 0.841, 0.8016], ["P", 0.753, 0.3369, 0.5641], ["Mg", 0.8164, 0.4873, 0.7071], ["O", 0.2924, 0.6726, 0.8384], ["O", 0.0179, 0.7642, 0.9567], ["O", 0.2728, 0.865, 0.6223], ["P", 0.3863, 0.8612, 0.4652], ["O", 0.4576, 0.4659, 0.4427], ["O", 0.9642, 0.2511, 0.708], ["O", 0.4525, 0.5288, 0.9268], ["O", 0.9845, 0.9479, 0.7584], ["O", 0.9035, 0.7284, 0.8942], ["O", 0.2452, 0.687, 0.6716], ["O", 0.7194, 0.2592, 0.6027], ["O", 0.5846, 0.4829, 0.5023], ["O", 0.8961, 0.837, 0.498], ["O", 0.5345, 0.2557, 0.9461], ["P", 0.8304, 0.9042, 0.4654], ["O", 0.0476, 0.8126, 0.7003], ["P", 0.0231, 0.6352, 0.5953], ["O", 0.8898, 0.373, 0.5715], ["O", 0.456, 0.8844, 0.7437], ["O", 0.2632, 0.3074, 0.9169]]}, "definitions": "The barrier for holes is the channel's valence edge less the insulator's, and that for electrons is the insulator's conduction edge less the channel's. By our own rule, the glass's valence edge passes over one filled level for every 20 anions, which in oxides usually puts it 0.2 to 0.7 eV under the highest, and with nitrogen can put it further. Its conduction edge passes over up to as many empty levels that are spread over fewer than ten atoms.", "notes_on_the_results": {"why_null": "Most of this design's stacks have no gap, so charge can cross their interfaces and pin the line-up. The mean barriers are left null, as are those of each stack with no gap."}, "run_times": ["r²SCAN and HSE06 on the channel's crystal in our DFT code (8 atoms): 26 s on 16 vCPUs (Intel Xeon).", "melt, quench and vibrations of the glass with PET-MAD, 6 runs (113 atoms): 2,626 to 3,773 s each on 4 vCPUs (AMD EPYC).", "r²SCAN relaxation of the glass in our DFT code, 6 runs (113 atoms): 287 to 612 s each on 16 vCPUs (AMD EPYC, Intel Xeon).", "levels of the glass in our DFT code, once with HSE06 and twice with dielectric-dependent PBE0, 6 runs (113 atoms): 266 to 525 s each on 16 vCPUs (AMD EPYC).", "melt and quench of the insulator on the channel with PET-MAD, 10 runs (226 atoms): 773 to 1,288 s each on 16 vCPUs (AMD EPYC, Intel Xeon).", "r²SCAN relaxation of the stack in our DFT code, 10 runs (226 atoms): 145 to 548 s each on 16 vCPUs (AMD EPYC, Intel Xeon)."]}